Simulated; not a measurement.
{"formula": "BeSiN2", "space_group": "Pna2_1", "property": "the elastic constants, and the bulk, shear and Young's moduli", "method": {"name": "small strains, starting from the crystal as relaxed in RPBE", "program": "our DFT code", "run_in": "RPBE", "as_run": ["Our DFT code strained the relaxed crystal, in RPBE."], "in_general": "The cell is strained slightly along each independent direction, its atoms are relaxed, and the elastic constants are read from the stresses, in the ground state's own method and magnetic order. The moduli are Hill's means for a dense polycrystal at 0 K. They say how a perfect crystal gives at first, and nothing of when it yields or breaks. Our DFT code, VASP or ABINIT gives the forces and stresses, and our own scripts fit the constants to them. Outside our DFT code they also relax the atoms, and they correct VASP's stress for its cutoff."}, "notes": ["Our DFT code strained the relaxed crystal, in RPBE."], "structure": {"cell": {"a": 5.03, "b": 5.812, "c": 4.729}, "sites": [["Be", "4a", 0.0832, 0.1252, 0], ["Si", "4a", 0.0848, 0.6251, -0.0004], ["N", "4a", 0.0847, 0.1277, 0.3791], ["N", "4a", 0.0791, 0.6225, 0.3743]], "relaxed_in": "RPBE", "starting_structure": "a measured one from the Crystallography Open Database"}, "values": {"bulk_modulus_in_GPa": 212, "shear_modulus_in_GPa": 169, "Young's_modulus_in_GPa": 400}, "notes_on_the_results": {"notes": ["Elastic constants in GPa (atoms relaxed under strains of about 1%, x along a and y in the plane of a and b): C₁₁ = 472, C₁₂ = 111, C₁₃ = 72.1, C₂₂ = 439, C₂₃ = 71.8, C₃₃ = 484, C₄₄ = 151, C₅₅ = 144, C₆₆ = 176.", "A polycrystal, by Hill's mean: bulk modulus 212 GPa, shear modulus 169 GPa, Young's modulus 400 GPa, Poisson's ratio 0.18."]}, "run_times": {"this_calculation": ["Our DFT code, RPBE relaxation in a fixed cell for the elastic constants, 6 runs (16 atoms, 150 k-points): from 7 s to 9 s (both of those: 5 steps) on 16 vCPUs, summing to 50 s."]}}